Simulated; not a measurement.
{"series": "recombinative desorption, as the reaction changes (crystal: Si; face: (001)-2×1; cover of the other sites: none; site: the two atoms of one dimer; a guest atom: with one Ga atom just under the site)", "what_changes": "the reaction", "about": "These values are gathered from the members' own records, and the series may have further members that aren't given here. A pair of members is compared in the methods that have both. The methods disagree on it if two put it in opposite orders, each by more than any stated margin, and it's otherwise too close to tell if one is within that margin. Signs are counted likewise. A percentage is null where the mean size is within the margin. Agreement between methods doesn't show that they're right.", "quantities": [{"quantity": "the largest rise on the whole way from the reactants to the products, any desorption included, in eV", "methods_and_checks": ["Plane-wave PAW DFT on slabs in the DFT code, with no zero-point terms. A learned potential proposed the structures, r²SCAN+rVV10 converged them, and any other method is a single point on those. This sort of step missed our check against measurements. Against 6 measured barriers to the desorption of H₂ from Si, Ge and diamond, and of HCl and HBr from Ge, with zero-point terms added and the lowest of our mechanisms for each, r²SCAN+rVV10 was off by 0.33 eV on average (15% of their mean size), and too high in 4. On the same structures the error was 0.34 eV (15%) in HSE06-D3(BJ), 0.43 eV (19%) in rev-vdW-DF2, 0.49 eV (21%) in RPBE. Of 8 differences over 0.3 eV between those cases, r²SCAN+rVV10 had the right sign in 8, and was off by 0.63 eV (39%) on average. Most of the references rest on desorption peaks with an assumed prefactor, and are uncertain by about 15%. The largest misses, on diamond, are each for one mechanism. RPBE has no dispersion term, so can put a state that dispersion binds, as it does a large adsorbed molecule, far too high. The methods' agreement is therefore also counted without it."], "members": [{"member": "Cl* + H* → HCl(g), at the two atoms of one dimer (Si–Cl and Si–H)", "note": "No saddle was found. Its own record lists a doubt.", "r²SCAN+rVV10": 2.82, "HSE06-D3(BJ)": 2.76, "rev-vdW-DF2": 2.55, "RPBE": 2.27}, {"member": "H* + H* → H₂(g), at the two atoms of one dimer (Si–H and Si–H)", "r²SCAN+rVV10": 2.53, "HSE06-D3(BJ)": 2.51, "rev-vdW-DF2": 2.36, "RPBE": 2.36}], "agreement": {"margin": 0.03, "all methods but RPBE": {"on_each_member's_sign": {"agree": 2, "disagree": 0}, "on_each_pair's_order": {"agree": 1, "disagree": 0}}, "all methods": {"on_each_member's_sign": {"agree": 2, "disagree": 0}, "on_each_pair's_order": {"agree": 0, "disagree": 1}}, "HSE06-D3(BJ) against r²SCAN+rVV10": {"on_each_member's_sign": {"agree": 2, "disagree": 0}, "on_each_pair's_order": {"agree": 1, "disagree": 0}, "mean_difference": -0.04, "mean_absolute_difference_as_percent_of_the_mean_size": 1.5, "mean_absolute_difference_in_changes_between_members_as_percent_of_their_mean_size": 13.8}, "rev-vdW-DF2 against r²SCAN+rVV10": {"on_each_member's_sign": {"agree": 2, "disagree": 0}, "on_each_pair's_order": {"agree": 1, "disagree": 0}, "mean_difference": -0.22, "mean_absolute_difference_as_percent_of_the_mean_size": 8.2, "mean_absolute_difference_in_changes_between_members_as_percent_of_their_mean_size": 34.5}, "RPBE against r²SCAN+rVV10": {"on_each_member's_sign": {"agree": 2, "disagree": 0}, "on_each_pair's_order": {"agree": 0, "disagree": 1}, "mean_difference": -0.36, "mean_absolute_difference_as_percent_of_the_mean_size": 13.5, "mean_absolute_difference_in_changes_between_members_as_percent_of_their_mean_size": 131.0}}}, {"quantity": "the reaction energy, in eV", "methods_and_checks": ["Plane-wave PAW DFT on slabs in the DFT code, with no zero-point terms. A learned potential proposed the structures, r²SCAN+rVV10 converged them, and any other method is a single point on those. This sort of step missed our check against measurements. Against 6 measured barriers to the desorption of H₂ from Si, Ge and diamond, and of HCl and HBr from Ge, with zero-point terms added and the lowest of our mechanisms for each, r²SCAN+rVV10 was off by 0.33 eV on average (15% of their mean size), and too high in 4. On the same structures the error was 0.34 eV (15%) in HSE06-D3(BJ), 0.43 eV (19%) in rev-vdW-DF2, 0.49 eV (21%) in RPBE. Of 8 differences over 0.3 eV between those cases, r²SCAN+rVV10 had the right sign in 8, and was off by 0.63 eV (39%) on average. Most of the references rest on desorption peaks with an assumed prefactor, and are uncertain by about 15%. The largest misses, on diamond, are each for one mechanism. RPBE has no dispersion term, so can put a state that dispersion binds, as it does a large adsorbed molecule, far too high. The methods' agreement is therefore also counted without it."], "members": [{"member": "Cl* + H* → HCl(g), at the two atoms of one dimer (Si–Cl and Si–H)", "note": "Its own record lists a doubt.", "r²SCAN+rVV10": 2.82, "HSE06-D3(BJ)": 2.76, "rev-vdW-DF2": 2.55, "RPBE": 2.27}, {"member": "H* + H* → H₂(g), at the two atoms of one dimer (Si–H and Si–H)", "r²SCAN+rVV10": 2.05, "HSE06-D3(BJ)": 2.05, "rev-vdW-DF2": 1.78, "RPBE": 1.63}], "agreement": {"margin": 0.03, "all methods but RPBE": {"on_each_member's_sign": {"agree": 2, "disagree": 0}, "on_each_pair's_order": {"agree": 1, "disagree": 0}}, "all methods": {"on_each_member's_sign": {"agree": 2, "disagree": 0}, "on_each_pair's_order": {"agree": 1, "disagree": 0}}, "HSE06-D3(BJ) against r²SCAN+rVV10": {"on_each_member's_sign": {"agree": 2, "disagree": 0}, "on_each_pair's_order": {"agree": 1, "disagree": 0}, "mean_difference": -0.03, "mean_absolute_difference_as_percent_of_the_mean_size": 1.2, "mean_absolute_difference_in_changes_between_members_as_percent_of_their_mean_size": 7.8}, "rev-vdW-DF2 against r²SCAN+rVV10": {"on_each_member's_sign": {"agree": 2, "disagree": 0}, "on_each_pair's_order": {"agree": 1, "disagree": 0}, "mean_difference": -0.27, "mean_absolute_difference_as_percent_of_the_mean_size": 11.1, "mean_absolute_difference_in_changes_between_members_as_percent_of_their_mean_size": 0.0}, "RPBE against r²SCAN+rVV10": {"on_each_member's_sign": {"agree": 2, "disagree": 0}, "on_each_pair's_order": {"agree": 1, "disagree": 0}, "mean_difference": -0.485, "mean_absolute_difference_as_percent_of_the_mean_size": 19.9, "mean_absolute_difference_in_changes_between_members_as_percent_of_their_mean_size": 16.9}}}]}